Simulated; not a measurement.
{"material": "amorphous Hf₅₆La₂₃Al₂₁ oxide", "family": "amorphous high-κ oxides", "design": {"base": "Hf", "second": "La", "second_percent": 23, "third": "Al", "third_percent": 21, "fourth": null, "fourth_percent": 0, "nitrogen": 0}, "nominal_atomic_percent": {"Al": 7.55, "Hf": 20.14, "La": 8.27, "O": 64.03}, "method": "One cell of this glass, which learned potentials quenched from the melt and DFT then relaxed. One cell's values scatter about the glass's. Springs kept the hot anions from pairing. So fast a quench leaves more disorder than a real glass has, and the composition may really crystallise or unmix. VASP then calculated the cells in r²SCAN+rVV10 at one k-point, without spin. A learned potential proposes how the ions follow a strain or a field, and directions in which it slides are pinned. That can leave one cell's modulus a fifth too high. The moduli are Voigt's averages, an upper bound. Neighbours are counted within 1.32 times the cation's usual distance to its three nearest anions, and their means are over the cations. The mean bond length averages each kind of bond's median. The formation energy is from the elements' crystals and molecules, with no correction. The electrons' responses are plain r²SCAN's. The spectrum is of independent electrons on a finer mesh, with the empty bands raised by HSE06's shift. Tauc's line is fitted where α is 30,000 to 200,000 per cm, and no gap is given where it ends well below the cells' lowest transitions. The index is at 633 nm, from ε∞ in a finite field, with that spectrum's dispersion.", "check_against_measurements": {"summary": "Against measurements on dense films and bulk glasses of oxides and oxynitrides, this method's mean error, and its root-mean-square error in a change, were: density 1% low and 5% (45 cases); Young's modulus 18% low and 21% (29 cases); index 1% high and 3% (34 cases); dielectric constant κ 3% low and 37% (76 cases); Tauc gap 13% low and 23% (31 cases, and 1 with no value). Over amorphous materials of all sorts, they were 1% high and 2% for 50 bond lengths, and 1% high and 13% for 53 coordination numbers. No formation energy or thermal conductivity was compared.", "properties": {"density": {"bar": "met", "least_change_taken_as_resolved": "12%"}, "Young's modulus": {"bar": "missed, with an error in a change of 21% (23% among films), against a bar of 11% and 64% for predicting no change", "least_change_taken_as_resolved": "26%"}, "refractive index": {"bar": "missed, with an error in a change of 4.1% among films, against a bar of 3.5% and 19% for predicting no change", "least_change_taken_as_resolved": "7%"}, "dielectric constant κ": {"bar": "missed, with an error in a change of 37% (45% among films), against a bar of 15% and 90% for predicting no change", "least_change_taken_as_resolved": "57%"}, "Tauc gap": {"bar": "missed, with an error in a change of 23%, against a bar of 9% and 39% for predicting no change", "least_change_taken_as_resolved": "26%"}, "mean bond length": {"bar": "missed, with an error in a change of 2.7% among films, against a bar of 2% and 22% for predicting no change", "least_change_taken_as_resolved": "4%"}, "mean coordination number": {"bar": "missed, with an error in a change of 13% (15% among films), against a bar of 10% and 69% for predicting no change", "least_change_taken_as_resolved": "17%"}}}, "atoms_in_the_cell": {"Al": 8, "Hf": 20, "La": 8, "O": 64}, "density_g_per_cm3": 7.694, "youngs_modulus_gpa": 155.469, "mean_coordination": 6.222, "mean_bond_length_angstrom": 2.175, "formation_energy_ev_per_atom": -3.675, "static_dielectric_constant": 18.003, "refractive_index": 2.023, "tauc_gap_ev": 5.47, "bulk_modulus_gpa": 138.979, "shear_modulus_gpa": 59.179, "electronic_dielectric_constant": 3.985, "hse06_gap_between_levels_at_gamma_ev": 5.384, "failures": [], "structure_from_the_learned_potential": {"cubic_cell_side_angstrom": 10.95, "positions_angstrom": {"Al": [[9.668, 4.385, 7.07], [10.327, 5.676, 1.525], [8.3, 6.982, 7.181], [8.556, 4.54, 10.052], [3.009, 1.131, 5.124], [4.18, 8.542, 8.812], [7.764, 1.967, 0.979], [8.09, 9.47, 5.441]], "Hf": [[10.115, 0.093, 0.215], [0.063, 0.219, 5.446], [2.19, 7.928, 0.473], [2.542, 8.873, 6.361], [0.797, 3.7, 10.31], [5.573, 10.544, 4.327], [8.135, 2.606, 4.156], [5.122, 2.599, 2.799], [2.948, 4.735, 1.905], [6.84, 5.208, 1.371], [3.693, 8.029, 3.47], [2.379, 0.461, 2.123], [0.031, 9.052, 2.411], [3.422, 4.841, 5.255], [7.92, 8.18, 2.228], [6.462, 3.891, 7.481], [6.754, 7.516, 9.622], [3.38, 5.709, 8.851], [5.448, 0.127, 7.562], [1.369, 3.141, 7.16]], "La": [[4.263, 2.652, 10.403], [6.618, 5.874, 4.789], [0.397, 3.113, 3.438], [8.954, 1.087, 8.134], [10.898, 6.498, 4.773], [1.773, 0.095, 9.025], [10.716, 7.954, 9.105], [5.379, 10.31, 0.286]], "O": [[8.476, 3.829, 8.431], [1.542, 1.105, 3.995], [4.251, 4.201, 3.514], [8.617, 6.351, 1.395], [4.419, 6.56, 4.701], [6.478, 1.533, 4.065], [4.567, 0.821, 5.936], [0.03, 4.062, 5.848], [8.186, 3.953, 5.844], [2.263, 9.264, 2.315], [4.801, 6.941, 9.602], [2.742, 4.548, 10.543], [3.062, 0.545, 0.285], [9.292, 10.427, 6.3], [0.724, 9.298, 0.033], [0.069, 4.067, 8.431], [1.936, 5.028, 3.797], [7.212, 5.676, 10.255], [2.673, 2.838, 5.59], [7.805, 3.578, 0.357], [2.548, 4.946, 7.147], [6.722, 1.84, 7.539], [8.291, 0.842, 10.694], [5.006, 4.292, 1.157], [4.907, 4.231, 8.71], [3.333, 6.773, 1.786], [9.828, 6.16, 7.09], [6.896, 5.988, 7.413], [4.035, 0.892, 3.488], [10.034, 5.007, 3.205], [0.486, 7.141, 1.584], [0.197, 1.433, 7.263], [8.129, 7.733, 5.65], [8.424, 7.967, 8.608], [4.999, 9.424, 2.626], [6.419, 6.772, 2.636], [2.031, 7.709, 4.765], [9.567, 7.83, 3.312], [9.821, 1.734, 4.784], [5.859, 9.222, 8.816], [3.63, 10.001, 7.87], [3.414, 7.463, 7.594], [1.814, 6.833, 9.788], [3.027, 2.613, 1.884], [6.921, 8.456, 0.385], [5.129, 0.803, 9.42], [4.12, 9.301, 5.033], [9.269, 9.543, 1.369], [0.912, 4.373, 1.377], [2.199, 2.49, 8.941], [8.831, 2.047, 2.359], [2.026, 10.912, 6.117], [7.419, 9.595, 3.772], [6.942, 3.972, 3.06], [10.127, 5.035, 10.679], [0.925, 8.961, 7.532], [0.071, 1.882, 10.606], [6.009, 1.62, 1.231], [10.251, 10.472, 9.261], [0.117, 9.588, 4.307], [5.308, 4.225, 5.903], [3.49, 9.05, 10.379], [0.4, 0.224, 1.867], [6.611, 10.154, 6.145]]}}, "structure_relaxed_by_dft": {"cubic_cell_side_angstrom": 10.852, "positions_angstrom": {"Al": [[9.519, 4.318, 7.111], [10.181, 5.431, 1.615], [8.142, 6.983, 7.074], [8.458, 4.527, 10.003], [3.041, 1.433, 5.125], [4.182, 8.408, 8.527], [7.709, 1.908, 0.879], [8.164, 9.197, 5.041]], "Hf": [[10.144, 0.015, 0.271], [0.26, 0.138, 5.542], [2.195, 7.849, 0.298], [2.593, 8.466, 5.919], [0.759, 3.674, 10.207], [5.609, 10.756, 4.266], [8.407, 2.799, 4.007], [5.156, 2.827, 2.805], [2.848, 4.753, 1.977], [6.72, 5.261, 1.377], [4.205, 7.976, 2.969], [2.785, 0.031, 2.361], [0.176, 8.884, 2.611], [3.058, 5.08, 5.323], [7.894, 8.216, 2.173], [6.363, 3.848, 7.488], [6.743, 7.482, 9.436], [3.405, 5.583, 8.795], [5.385, 0.117, 7.404], [1.257, 2.935, 7.054]], "La": [[4.106, 2.621, 10.435], [6.286, 5.777, 4.775], [0.435, 2.416, 2.687], [8.691, 0.493, 7.926], [10.635, 6.048, 4.634], [2.061, 0.045, 8.841], [10.786, 7.935, 8.583], [5.447, 10.362, 0.078]], "O": [[8.273, 3.91, 8.398], [1.719, 0.872, 4.042], [4.272, 4.453, 3.632], [8.528, 6.296, 1.896], [4.096, 6.903, 4.661], [6.603, 1.732, 3.994], [4.583, 0.943, 5.84], [10.764, 3.967, 5.866], [8.005, 3.995, 5.809], [2.381, 8.859, 2.23], [4.79, 6.968, 9.548], [2.688, 4.519, 10.469], [3.168, 0.459, 0.516], [9.401, 9.976, 6.04], [0.597, 8.959, 0.122], [10.797, 3.95, 8.4], [1.784, 4.988, 3.687], [7.344, 5.837, 10.364], [2.575, 3.089, 5.4], [7.67, 3.582, 0.385], [2.459, 4.669, 7.324], [6.588, 1.816, 7.662], [8.218, 0.679, 10.557], [4.971, 4.322, 1.2], [4.961, 4.177, 8.864], [3.41, 6.697, 1.554], [9.657, 6.137, 7.024], [6.777, 6.077, 7.647], [4.117, 1.196, 3.525], [9.729, 4.292, 3.113], [0.308, 6.922, 2.072], [10.525, 1.44, 7.16], [7.7, 7.553, 5.52], [8.4, 8.122, 8.401], [4.82, 9.842, 2.288], [6.046, 6.972, 2.547], [1.674, 6.687, 5.65], [9.376, 8.332, 3.744], [9.902, 1.507, 4.548], [5.836, 9.23, 8.675], [3.708, 9.686, 7.327], [3.466, 7.209, 7.427], [1.726, 6.71, 9.593], [3.051, 2.734, 1.907], [6.934, 8.465, 0.353], [4.504, 0.745, 9.089], [3.88, 9.441, 4.533], [9.298, 9.444, 1.465], [0.869, 4.381, 1.354], [1.983, 2.405, 8.995], [8.814, 1.838, 2.21], [1.979, 0.939, 6.535], [7.109, 9.503, 3.579], [6.924, 4.092, 3.04], [9.972, 5.044, 10.677], [1.127, 9.238, 7.154], [0.056, 1.96, 0.146], [5.953, 1.668, 1.186], [10.399, 10.381, 9.219], [0.967, 9.229, 4.509], [5.031, 4.487, 6.122], [3.322, 9.025, 9.99], [0.647, 0.003, 1.935], [6.738, 10.209, 5.98]]}}, "run_times": ["melt and quench on the learned potential PET-MAD-S 1.6 (with VASP's single points, to correct its pressure), 3 runs (100 atoms): 8,750 to 9,030 s each on 4 vCPUs (AMD EPYC).", "r²SCAN+rVV10 relaxation in VASP, 6 runs (100 to 103 atoms): 333 to 3,540 s each on 16 vCPUs (AMD EPYC, Intel Xeon).", "r²SCAN response to a field in VASP, 4 runs (100 to 103 atoms): 1,592 to 2,591 s each on 16 vCPUs (AMD EPYC, Intel Xeon).", "r²SCAN+rVV10 force constants in VASP, 4 runs (100 to 103 atoms): 709 to 1,280 s each on 16 vCPUs (AMD EPYC).", "r²SCAN+rVV10 elastic constants in VASP, 6 runs (100 to 103 atoms): 1,208 to 3,280 s each on 16 vCPUs (AMD EPYC, Intel Xeon).", "HSE06 levels in VASP, 4 runs (100 to 103 atoms): 265 to 635 s each on 16 vCPUs (AMD EPYC).", "r²SCAN optical spectrum in VASP, 4 runs (100 to 103 atoms): 612 to 1,299 s each on 16 vCPUs (AMD EPYC, Intel Xeon).", "melt and quench on the learned potential PET-MAD-S 1.6, 3 runs (100 to 103 atoms): 3,696 to 5,430 s each on 4 vCPUs (Intel Xeon)."]}